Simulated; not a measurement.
{"formula": "MgTa2S4", "space_group": "Imm2", "property": "Raman spectrum", "method": {"name": "harmonic modes at Γ, from force constants, Born charges and Raman tensors by perturbation theory in r²SCAN, with Placzek's formula for a powder's areas at 532 nm and 300 K, off resonance", "program": "The DFT code, with our own scripts for the modes, their symmetries and their areas", "known_error": "In our tests on 40 insulators, half of 110 measured Raman lines were met within 1.4%, and nine in ten within 7%."}, "notes": ["Strongest means of largest area. Widths aren't calculated, and a narrow line may stand taller.", "Only a few kinds of bond are examined in naming a mode's motion, so it may also stretch others.", "Stability away from Γ wasn't calculated.", "The values leave out spin–orbit coupling.", "The remaining notes are on the crystal's structure and ground state.", "The crystal lies 50 meV per atom above another structure of this formula, one from our own calculations in space group Pnnm."], "caution": "Some of these results are doubtful; see the notes after them.", "structure": {"cell": {"a": 3.345, "b": 13.377, "c": 5.734}, "sites": [["Mg", "2a", 0, 0, 0], ["Ta", "4d", 0, 0.2522, 0.0098], ["S", "4d", 0, 0.1326, 0.677], ["S", "4d", 0, 0.3687, 0.674]], "relaxed_in": "r²SCAN", "starting_structure": "a calculated one, made by putting other elements into a structure from the Materials Project or the Crystallography Open Database and relaxing it with the learned potential PET-OMat"}, "values": {"lines_allowed_by_symmetry": 18, "strongest_line_cm-1": null, "strongest_line_percent_of_area": null, "strongest_line_efficiency_1e-9_per_cm_per_sr": null, "total_efficiency_1e-9_per_cm_per_sr": null, "lines": [{"frequency_cm-1": 120, "symmetry": "A2", "area_percent_of_strongest": null, "kinetic_energy_and_motion": "Ta 80%, S 20%"}, {"frequency_cm-1": 143, "symmetry": "A1", "area_percent_of_strongest": null, "kinetic_energy_and_motion": "Ta 84%"}, {"frequency_cm-1": 150, "symmetry": "B2", "area_percent_of_strongest": null, "kinetic_energy_and_motion": "Ta 88%"}, {"frequency_cm-1": 155, "symmetry": "B1", "area_percent_of_strongest": null, "kinetic_energy_and_motion": "Mg 90%; stretches Mg–S"}, {"frequency_cm-1": 188, "symmetry": "A1", "area_percent_of_strongest": null, "kinetic_energy_and_motion": "Mg 86%; stretches Mg–S"}, {"frequency_cm-1": 243, "symmetry": "B2", "area_percent_of_strongest": null, "kinetic_energy_and_motion": "Mg 82%; stretches Mg–S"}, {"frequency_cm-1": 262, "symmetry": "A2", "area_percent_of_strongest": null, "kinetic_energy_and_motion": "S 100%"}, {"frequency_cm-1": 267, "symmetry": "B2", "area_percent_of_strongest": null, "kinetic_energy_and_motion": "S 97%"}, {"frequency_cm-1": 302, "symmetry": "B1", "area_percent_of_strongest": null, "kinetic_energy_and_motion": "S 95%"}, {"frequency_cm-1": 304, "symmetry": "A1", "area_percent_of_strongest": null, "kinetic_energy_and_motion": "S 88%; stretches Ta–S"}, {"frequency_cm-1": 310, "symmetry": "A2", "area_percent_of_strongest": null, "kinetic_energy_and_motion": "S 80%, Ta 20%; stretches Ta–S"}, {"frequency_cm-1": 325, "symmetry": "B1", "area_percent_of_strongest": null, "kinetic_energy_and_motion": "S 78%, Ta 22%; stretches Ta–S"}, {"frequency_cm-1": 338, "symmetry": "A1", "area_percent_of_strongest": null, "kinetic_energy_and_motion": "S 90%; stretches Ta–S"}, {"frequency_cm-1": 339, "symmetry": "B2", "area_percent_of_strongest": null, "kinetic_energy_and_motion": "S 91%; stretches Ta–S"}, {"frequency_cm-1": 342, "symmetry": "B2", "area_percent_of_strongest": null, "kinetic_energy_and_motion": "S 83%; stretches Ta–S"}, {"frequency_cm-1": 343, "symmetry": "A1", "area_percent_of_strongest": null, "kinetic_energy_and_motion": "S 83%; stretches Ta–S and Mg–S"}, {"frequency_cm-1": 388, "symmetry": "B2", "area_percent_of_strongest": null, "kinetic_energy_and_motion": "S 83%; stretches Ta–S"}, {"frequency_cm-1": 398, "symmetry": "A1", "area_percent_of_strongest": null, "kinetic_energy_and_motion": "S 98%; stretches Ta–S"}], "optical_modes_by_where_symmetry_allows_them": {"Raman": "3A2", "Raman and infrared": "6A1 + 3B1 + 6B2"}, "mean_electronic_permittivity": 11.18}, "ground_state": {"method": "r²SCAN", "program": "dft", "energy_above_hull_meV_per_atom": 50, "magnetic_order": "none"}, "notes_on_the_results": {"notes": ["In r²SCAN the crystal has almost no gap, so any laser would be in resonance.", "In r²SCAN the least direct gap is only 0.67 eV, under our limit of 0.7 eV, below which a response of third order depends strongly on the gap, and may not be converged. So the lines' areas are unsettled, and nothing that rests on them counts as a value.", "By the unsettled areas, the line of largest area, at 325 cm⁻¹ and of symmetry B1, has an efficiency of 2253 × 10⁻⁹ per cm and steradian, and 35% of the area of all the transverse lines. Together, they have 6350 × 10⁻⁹ per cm and steradian.", "In the vibration at 325 cm⁻¹, with the largest move of an atom taken as 0.1 Å, the first-order changes of length include −0.08 to +0.08 Å for Ta–S (2.47 to 2.51 Å long, and changing most at 2.47) and −0.04 to +0.04 Å for Mg–S (2.56 to 2.62 Å long, and changing most at 2.62).", "For the three strongest lines by the unsettled areas, the sites with at least 15% of the kinetic energy are: S1 (65%) and Ta (22%) in the B1 line at 325 cm⁻¹; S2 (57%) and S1 (27%) in the A1 line at 343 cm⁻¹; S2 (46%) and S1 (42%) in the A1 line at 304 cm⁻¹. An element's sites are numbered in the structure's order.", "With a least direct gap of only 0.67 eV in r²SCAN, the Raman strengths are rough, and in our test a gap of 1.2 eV gave ZnO the wrong strongest line. They grow fast as a gap narrows, so any error in the gap shows in them, and a laser of 2.33 eV that is near the real gap, or above it, gives other strengths, by resonance.", "Polar modes are given at their transverse frequencies, with only the Raman area that is scattered within about 15 cm⁻¹ of those. Their longitudinal and oblique waves scatter at other frequencies, up to 414 cm⁻¹, and are left out of the lines, the total and the shares.", "The remaining notes are on the crystal's structure and ground state.", "In r²SCAN, a gap as narrow as this crystal's is often half the real one, or less."]}, "run_times": {"this_property": ["r²SCAN DFPT Γ-point phonons, permittivity and Born charges with their ground state (7 atoms, 432 k-points, further k-points of its own for the field's response): 45 s on 16 vCPUs (AMD EPYC).", "r²SCAN DFPT Raman tensors and χ⁽²⁾ with their ground state (7 atoms, 80 k-points, 2,500-point k-mesh for the density and further k-points of its own for the field's response): 10 min on 16 vCPUs (Intel Xeon).", "Together these used 2.9 vCPU-hours."]}}